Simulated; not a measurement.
{"formula": "HgZnS2", "space_group": "Cm", "property": "point defect", "of": {"defect": "Hg vacancy", "site": ["Hg", "2a", 0, 0, 0]}, "method": {"name": "r²SCAN supercell at one k-point, searched from several starting structures in PBEsol, corrected for its size, and set against HSE06's band edges", "program": "VASP 6.6.1, with our DFT code for the band edges and the permittivity, and pydefect 0.10.1 for the correction"}, "caution": "Some of these results are doubtful; see the notes after them.", "values": {"host_band_gap_eV": 1.52, "stable_charges": [4, 2, 0, -2], "further_charges_may_be_stable": true, "transition_levels": [{"charges": "+4/+2", "above_valence_band_eV": 0.03, "below_conduction_band_eV": 1.49}, {"charges": "+2/0", "above_valence_band_eV": 0.44, "below_conduction_band_eV": 1.08}, {"charges": "0/-2", "above_valence_band_eV": 0.6, "below_conduction_band_eV": 0.92}], "formation_energy_with_fermi_level_at_valence_band_top_eV": {"+4": 0.88, "+2": 0.94, "0": 1.82, "-2": 3.01}, "formation_energy_with_fermi_level_in_mid_gap_eV": 1.49, "growth_for_these_energies": {"favours_the_defect": "most", "chemical_potentials_from_elements_at_0_K_eV": {"Hg": -0.48}, "in_equilibrium_with": ["the phases into which the crystal would decompose, in its place", "elemental S", "solid HgS from the Materials Project"]}, "opposite_growth": {"chemical_potentials_from_elements_at_0_K_eV": {"Hg": 0.0}, "in_equilibrium_with": ["the phases into which the crystal would decompose, in its place", "elemental Hg"], "adds_to_formation_energy_eV": 0.48}}, "structure": {"cell": {"a": 13.21, "b": 3.96, "c": 6.98, "beta": 99.4}, "sites": [["Hg", "2a", 0, 0, 0], ["Hg", "2a", 0.2428, 0, 0.7271], ["Zn", "2a", 0.4916, 0, 0.4785], ["Zn", "2a", 0.7483, 0, 0.2392], ["S", "2a", 0.1968, 0, 0.0686], ["S", "2a", 0.4386, 0, 0.7799], ["S", "2a", 0.6703, 0, 0.5165], ["S", "2a", 0.9279, 0, 0.317]], "relaxed_in": "r²SCAN", "starting_structure": "a calculated one from the Alexandria database"}, "ground_state": {"method": "r²SCAN", "program": "our DFT code", "energy_above_hull_meV_per_atom": 29, "magnetic_order": "none"}, "notes_on_the_results": {"notes": ["Charges from +4 to −2 were calculated, in a supercell of 48 atoms whose images lie 10.6 Å apart. There, at one mean-value k-point, away from Γ, VASP relaxed 35 defect structures with PBEsol, and then, with r²SCAN, the best at each charge that the defect held. A relaxation stops, often at its first step in the second functional, once it is predicted to gain under 4 meV more in the first or 8 meV in the second, and that gain is counted. One that runs out of steps may have up to 50 meV left. The size correction (after Kumagai and Oba) uses a static permittivity of 12.5 to 16.0 by axis. Of two sites it is on the one that is lowest at a charge of −2, by 0.04 eV in PBEsol. Its other charges were started only there, and on another site its levels may differ.", "Aligned by the mean electrostatic potential, HSE06's valence-band top lies 0.38 eV below r²SCAN's, and its conduction-band bottom 0.24 eV above r²SCAN's, whose gap is 0.90 eV with the supercell's settings. These values leave out spin–orbit coupling, which hardly changes the ground state's gap. Unless it is said below, a deep level stays put while those edges move, so its depth changes by that edge's shift.", "The level (+4/+2) takes more than one electron at once, and there the charge +3 lies at most 0.03 eV higher (which is what a free hole adds to the charge of +2), so the size of any negative U isn't known. The level (+2/0) takes more than one electron at once, and there the charge +1 lies at most 0.44 eV higher (which is what a free hole adds to the charge of 0), so the size of any negative U isn't known. The level (0/−2) takes more than one electron at once, but there the charge −1 lies 0.08 eV higher with its hole self-trapped (and its self-interaction taken out), so near that a negative U isn't shown.", "At a charge of −2, its 4 nearest S (at first 2.56 Å away) move about 0.2 Å inwards. At a charge of 0, its 4 nearest S (at first 2.56 Å away) move by 0.1 to 0.6 Å inwards, and two S have formed a bond of 2.09 Å. At a charge of +2, one S atom nearby moves 2.4 Å, into the empty site, and then has 2 S at 2.08 Å. At a charge of +4, one S atom nearby moves 2.3 Å, into the empty site, and then has 2 S at 1.97 to 2.10 Å, while one other S atom moves 2.1 Å towards the site, and 4 atoms have between them formed 3 S–S bonds of 1.97 to 2.15 Å.", "These energies put the crystal 29 meV per atom above its competing phases of other formulas, which is within the functional's error, so it is taken as level with them, which narrows the chemical potentials' range or fixes them.", "The following capture's numbers are only for information, and aren't settled, since one of its two states is never stable. At a charge of −1 the defect can capture an electron from the conduction-band bottom, which frees 1.00 eV. The atoms then move, by 3.6 amu^½ Å in mass-weighted distance, and give 0.44 eV to phonons, so the emission peaks at 0.56 eV. Of that relaxation, 0.14 eV is the correction for the cell's size, mostly for the ions' polarisation beyond it. The motion and its forces are only those within the cell. By the forces that set off that motion, the phonons' mean energy is 22 meV, and so the Huang–Rhys factor is 20. That makes the band 0.23 eV wide at half its height in the cold, and 0.36 eV at 300 K. The two states' parabolas cross 0.18 eV up, which is the classical barrier to capture without light. Any error in HSE06's gap passes into these energies. This capture is at the level (−1/−2), 0.52 eV above the valence-band top and 1.00 eV below the conduction-band bottom. That isn't among the levels above, since the state at a charge of −1 misses being stable by 0.08 eV where it comes nearest. In that state the hole traps itself. 57% of its orbital is on one S. The S's 3 bonds to Zn, of 2.29 Å, lengthen by 0.09 Å. The S moves 0.26 Å relative to those neighbours.", "At a charge of 0 or above, the vacancy's holes can bond the anions around it in many ways. So further starting structures brought those anions together, or moved one towards the empty site. The most promising new structures, if any, were also relaxed in r²SCAN, and count where it finds them clearly lower. A still lower one isn't ruled out. That near the valence-band top, and at so high a charge, (+4/+2) may not lie in the gap at all, given the error of the correction for the cell's size.", "With the Fermi level at the valence-band top, the formation energy is 2.49 eV at a charge of −1. By these runs that charge is never stable.", "With the Fermi level less than 0.02 eV below the conduction-band bottom its energy is below zero, so it would form until it had pushed the Fermi level back.", "The level (+4/+2) lies inside r²SCAN's own valence band, and would leave the gap if it moved with that edge to HSE06's. Only the nearest neighbours are listed, so longer bonds may be left out.", "The remaining notes are on the crystal's structure and ground state.", "Without spin–orbit coupling, a narrow gap in r²SCAN of a compound of Sb, Te, Hg or Tl can be too wide as well as too narrow."], "on_the_method": {"known_error": "This sort of defect wasn't checked systematically, but donors' levels deeper than 0.1 eV were 0.4 eV from measured ones on average, and anion vacancies' 0.6 eV; formation energies were 0.5 eV off for Schottky and Frenkel pairs, nearly all in halides, and a like calculation of neutral oxygen vacancies was 0.8 eV off."}}, "run_times": {"this_property": ["Our DFT code, r²SCAN single point (8 atoms, 60 k-points): 12 s on 4 vCPUs (Intel Xeon).", "Our DFT code, HSE06 single point (8 atoms, 80 k-points): 56 s on 16 vCPUs (Intel Xeon).", "Our DFT code, r²SCAN single point with band energies (8 atoms, 135 k-points, bands at 4 k-points): 21 s on 4 vCPUs (Intel Xeon).", "Our DFT code, r²SCAN DFPT Γ-point phonons, permittivity and Born charges with their ground state (8 atoms, 128 k-points, further k-points of its own for the field's response): 67 s on 16 vCPUs (AMD EPYC).", "pydefect, finite-size charge corrections, 33 runs: 2 to 4 s each on 4 vCPUs, summing to 75 s.", "Its runs, timed or not, include those on the perfect crystal, and any on an element, but not those behind its hull of competing phases."]}}